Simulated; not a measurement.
{"formula": "Pd12CuSn3", "space_group": "P4/mmm", "property": "orbital make-up of the electronic states", "method": {"name": "r²SCAN, with Löwdin's projections of the states", "program": "our DFT code", "known_error": "In our tests on 61 crystals, our DFT code and VASP agreed within 0.05 eV on a centre and 1 point on a share nine times in ten, but another choice of orbitals often changes a share by 10 to 60% of itself, and typically moves a centre by 0.1 eV, or by 0.3 for an early metal's d and 0.7 for a metal's p."}, "notes": ["Our DFT code projects the states on free atoms' orbitals, made orthogonal by Löwdin's method, and our own script averages over energy, so counts and shares are approximate.", "A shell's centre is the mean energy of the middle 80% of its filled states, over all its element's atoms, and its marks are the means around their 10% and 90% points. Its count includes its share of the bonds, so a formally empty shell has one too.", "Energies are from the Fermi level, and states are counted down to −12 eV, or −17 for Sn 5s and Sn 5p. A shell may have gaps between its marks, so its centre is a mean and needn't be a level. Weight in a distant band can pull a mark far out, and the centre too.", "Densities of states are of both spins, and are converged to about 5%, except beside narrow peaks and in dips. Those at the Fermi level are averaged over about 0.1 eV, so beside a steep edge they take in its tail.", "The rest of the states lies in shells that aren't named, such as most elements' outer s, or in no orbital, as between the atoms. Most metals' empty p shells aren't projected on, so their neighbours' counts and shares take in part of that weight.", "These states are calculated without spin–orbit coupling, which would split Sn 5p."], "structure": {"cell": {"a": 3.994, "c": 15.621}, "sites": [["Pd", "1a", 0, 0, 0], ["Pd", "1b", 0, 0, 0.5], ["Pd", "2g", 0, 0, 0.2454], ["Pd", "4i", 0, 0.5, 0.1175], ["Pd", "4i", 0, 0.5, 0.3718], ["Cu", "1c", 0.5, 0.5, 0], ["Sn", "1d", 0.5, 0.5, 0.5], ["Sn", "2h", 0.5, 0.5, 0.2414]], "relaxed_in": "r²SCAN", "starting_structure": "a calculated one from the Alexandria database"}, "values": {"filled_shells": {"Pd 4d": {"electrons_per_atom": 9.4, "centre_eV": -2.69, "lower_mark_eV": -4.6, "upper_mark_eV": -0.8}, "Cu 3d": {"electrons_per_atom": 9.8, "centre_eV": -2.01, "lower_mark_eV": -3.5, "upper_mark_eV": -0.8}, "Sn 5s": {"electrons_per_atom": 1.4, "centre_eV": -7.71, "lower_mark_eV": -9.5, "upper_mark_eV": -1.0}, "Sn 5p": {"electrons_per_atom": 2.4, "centre_eV": -4.25, "lower_mark_eV": -5.8, "upper_mark_eV": -1.4}}, "states_at_the_fermi_level_per_eV_per_atom": 0.75, "mean_states_per_eV_per_atom_in_ranges_from_the_fermi_level": {"−1.5 to 0 eV": 1.33, "−0.3 to 0 eV": 0.88, "0 to 0.3 eV": 0.47, "0 to 1.5 eV": 0.32}, "shares_at_the_fermi_level_percent": {"Pd 4d": 73, "Sn 5p": 6, "Cu 3d": 4, "Sn 5s": 3, "the rest": 13}, "states_at_the_fermi_level_per_eV_per_atom_of_its_element": {"Pd 4d": 0.73, "Cu 3d": 0.46, "Sn 5s": 0.14, "Sn 5p": 0.26}}, "ground_state": {"method": "r²SCAN", "program": "our DFT code", "energy_above_hull_meV_per_atom": 29, "magnetic_order": "none"}, "notes_on_the_results": {"notes": ["Within 1.5 eV of the Fermi level the density of states, per eV and atom and averaged over about 0.1 eV, is highest (2.04) at the lower end of that range. Within 1.5 eV of the Fermi level it is lowest (0.16) at +0.65 eV."]}, "run_times": {"this_property": ["Our DFT code, r²SCAN single point with density of states (16 atoms, 243 k-points, 1,445-point k-mesh for the density of states): 59 s on 16 vCPUs (Intel Xeon)."]}}